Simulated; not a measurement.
{"formula": "CaTe", "space_group": "Fm-3m", "property": "the elastic constants, and the bulk, shear and Young's moduli", "method": {"name": "small strains, starting from the crystal as relaxed in vdW-DF-cx", "program": "VASP 6.6.1", "run_in": "vdW-DF-cx", "as_run": ["VASP strained the relaxed crystal, in vdW-DF-cx."], "in_general": "The cell is strained slightly along each independent direction, its atoms are relaxed, and the elastic constants are read from the stresses, in the ground state's own method and magnetic order. The moduli are Hill's means for a dense polycrystal at 0 K. They say how a perfect crystal gives at first, and nothing of when it yields or breaks. Our DFT code, VASP or ABINIT gives the forces and stresses, and our own scripts fit the constants to them. Outside our DFT code they also relax the atoms, and they correct VASP's stress for its cutoff."}, "notes": ["VASP strained the relaxed crystal, in vdW-DF-cx."], "structure": {"cell": {"a": 6.317}, "sites": [["Ca", "4a", 0, 0, 0], ["Te", "4b", 0.5, 0.5, 0.5]], "relaxed_in": "vdW-DF-cx", "starting_structure": "a measured one from the Crystallography Open Database"}, "values": {"bulk_modulus_in_GPa": 40, "shear_modulus_in_GPa": 26, "Young's_modulus_in_GPa": 64}, "notes_on_the_results": {"notes": ["Elastic constants in GPa (atoms relaxed under strains of about 1%): C₁₁ = 94.4, C₁₂ = 12.2, C₄₄ = 18.8.", "A polycrystal, by Hill's mean: bulk modulus 39.6 GPa, shear modulus 25.9 GPa, Young's modulus 63.7 GPa, Poisson's ratio 0.23."]}, "run_times": {"this_calculation": ["The learned potential PET-OMat, finite-difference Hessian to precondition DFT's relaxation, 2 runs (2 atoms): 1 s each on 4 vCPUs (AMD EPYC).", "VASP, vdW-DF-cx relaxation in a fixed cell for the elastic constants, 2 runs (2 atoms, 7×7×7 k-mesh, 1 step): 28 to 34 s each on 16 vCPUs.", "Together these used 17 vCPU-minutes."]}}